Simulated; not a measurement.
{"formula": "AgCrTe2", "space_group": "R3m", "property": "band gap", "method": {"name": "HSE06, without phonons or spin–orbit coupling", "program": "dft", "known_error": "In our tests on 44 magnetic insulators of 3d metals, HSE06 missed the measured gap, mostly an edge of absorption, by 0.7 eV on average, and was usually too wide."}, "notes": ["Whether the gap is direct is judged in the zone of the magnetic cell, which is twice as large as the crystal's primitive cell and folds its bands.", "HSE06 can open a false gap in a magnetic chalcogenide, pnictide or intermetallic compound of V, Cr, Fe, Co or Ni that is really a metal, or make a real gap far too wide: in one of our tests three times the measured one.", "HSE06 with spin–orbit coupling isn't set up here for magnets.", "Spin–orbit coupling, which is left out, may change this gap.", "The remaining notes are on the crystal's structure and ground state.", "r²SCAN+rVV10 can choose the wrong magnetic order, or give one to a crystal that really has none."], "caution": "The crystal's structure or ground state is in some doubt; see the notes after the results.", "values": {"band_gap_eV": 0.47, "gap_type": "indirect", "least_direct_gap_eV": 1.17, "band_gap_with_spin_orbit_eV": null}, "structure": {"cell": {"a": 4.056, "c": 21.766}, "sites": [["Ag", "3a", 0, 0, 0], ["Cr", "3a", 0, 0, 0.1455], ["Te", "3a", 0, 0, 0.4092], ["Te", "3a", 0, 0, 0.877]], "relaxed_in": "r²SCAN+rVV10", "starting_structure": "a calculated one from the Materials Project"}, "ground_state": {"method": "r²SCAN+rVV10", "program": "dft", "energy_above_hull_meV_per_atom": 39, "band_gap_eV": 0.2, "band_gap_with_spin_orbit_eV": 0.0, "magnetic_order": "antiferromagnetic"}, "notes_on_the_results": {"notes": ["The remaining notes are on the crystal's structure and ground state.", "Calculated moments can open a gap as narrow as this crystal's in one that is really a metal, as r²SCAN's do in TaSe₂, though a real gap may also be wider."]}, "run_times": {"this_property": ["HSE06 single point with band energies, 2 runs (8 atoms, 49 k-points, bands at 4 k-points, spin-polarised): 2.2 to 3.6 min each on 16 vCPUs.", "PBEsol+U single point, 6 runs (8 atoms, 16 k-points, spin-polarised): 4 to 10 s each on 4 vCPUs, summing to 42 s.", "PBEsol+U search for the lowest filling of the orbitals (8 atoms, 16 k-points, spin-polarised, light settings): 23 s on 4 vCPUs (AMD EPYC).", "Together these used 98 vCPU-minutes."]}}